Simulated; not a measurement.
{"formula": "LaMn4Al8", "space_group": "I4/mmm", "property": "surface energy and work function", "of": {"face": "(1 0 0)", "terminations": ["Al, with Al at 0.66 Å and 4 Mn at 0.87 Å beneath it as cut", "LaAl4, with Al at 1.39 Å beneath it as cut"]}, "method": {"name": "r²SCAN on a slab", "program": "dft", "known_error": "In our r²SCAN tests on four faces of Fe and Ni, work functions were 0.25 to 1.0 eV too low, and Fe's mean surface energy matched measurement; other magnets' are untested."}, "notes": ["The slab was started in the crystal's magnetic order, and no other was tried at the face.", "The surface stress is rough: in our test on one face of a metal, it went from 0.8 to 1.9 N/m with the mesh and the thickness.", "The moments are sizes, for each element's outermost atoms, however deep those lie. Each is within a sphere whose radius is about 0.4 of its atom's shortest bond, so a change in that bond at the face changes the value by that alone.", "The cut breaks 23.6 Al–Al (2.78 to 3.24 Å), 17.2 Mn–Al (2.61 to 2.74 Å), 8.6 La–Mn (3.45 Å) and 6.4 La–Al (3.13 to 3.29 Å) bonds per nm², for the two new faces together.", "The slab's two sides differ, so its energy and stress are their means, and any pair of numbers is in the order of the terminations.", "The slab is bare and stoichiometric. A learned potential (PET-OMat) chose its cut and starting positions, from which r²SCAN relaxed it, with its middle held. A reconstruction may have been missed, and no other thickness was tried.", "The remaining notes are on the crystal's structure and ground state.", "A non-collinear magnetic order, of which none was calculated, may be lower.", "r²SCAN can give a metal moments that are too large, or that the real one lacks, and can choose the wrong order."], "caution": "The crystal's structure or ground state is in some doubt; see the notes after the results.", "structure": {"cell": {"a": 9.047, "c": 5.142}, "sites": [["La", "2a", 0, 0, 0], ["Mn", "8f", 0.25, 0.25, 0.25], ["Al", "8i", 0.3462, 0, 0], ["Al", "8j", 0.2736, 0.5, 0]], "relaxed_in": "r²SCAN", "starting_structure": "a calculated one from the Materials Project", "slab": {"atoms": 52, "thickness_A": 18.1, "surface_cell": {"a": 5.14, "b": 9.05, "gamma": 90.0}}}, "values": {"mean_surface_energy_J_per_m2": 1.41, "work_function_eV": [4.43, 3.94], "mean_tensile_surface_stress_averaged_over_directions_N_per_m": 0.4, "outer_atoms_move_out_from_slab_middle_A": [{"Al": -0.1}, {"La": 0.09, "Al": {"least": -0.09, "greatest": 0.03}}], "moment_within_spheres_of_topmost_atoms_μB": [{"Mn": 3.46}, {"Mn": 3.09}], "their_moment_within_spheres_in_the_crystal_μB": [{"Mn": 2.96}, {"Mn": 2.96}]}, "ground_state": {"method": "r²SCAN", "program": "dft", "energy_above_hull_meV_per_atom": 17, "magnetic_order": "antiferromagnetic"}, "notes_on_the_results": {"notes": ["The remaining notes are on the crystal's structure and ground state.", "Against the structure on which the magnetic orders were first compared, the lowest one's relaxation strains the crystal by up to 1.7% and shifts atoms by up to 0.04 Å."]}, "run_times": {"this_property": ["The learned potential PET-OMat, first guess at the structure, which DFT may not use (26 atoms): 9 s on 4 vCPUs (AMD EPYC).", "The learned potential PET-OMat, screening and relaxations of candidate slabs, 4 runs: from 53 s (at most 96 atoms, 1 face) to 2.8 min (at most 191 atoms, 6 faces) on 16 vCPUs, summing to 5.9 min.", "r²SCAN relaxation in a fixed cell, 4 runs (spin-polarised, cell with vacuum, 5 steps): from 87 s (52 atoms, 24 k-points) to 5.6 min (78 atoms, 16 k-points) on 16 vCPUs (AMD EPYC), summing to 12 min.", "r²SCAN single point, 6 runs (spin-polarised): from 54 s (26 atoms, 528 k-points) to 4.2 min (78 atoms, 36 k-points, cell with vacuum) on 16 vCPUs (AMD EPYC), summing to 11 min.", "r²SCAN single point (78 atoms, 36 k-points, spin-polarised, cell with vacuum): 3.7 min on 32 vCPUs (AMD EPYC).", "Together these used 9.9 vCPU-hours.", "These runs were for 4 cuts of its faces together."]}}